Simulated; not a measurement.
{"material": "Bi₂Te₂Se on SnSe₂", "family": "stacked monolayers of unlike semiconductors", "design": {"first": "SnSe2", "second": "Bi2Te2Se"}, "what": "The band offsets of one monolayer on another. The barrier for an electron is the second sheet's conduction edge less the first's, and for a hole the first's valence edge less the second's. Where a sheet's two faces are of different elements, the one named last faces the other sheet. A polar sheet's free structure may be given either way up. No sheet's stability was tested. Structures are Cartesian, in Å.", "method": "The programs are VASP 6.6.1 (our patched build r9) and our DFT code, both without spin polarisation. Each free sheet is relaxed in r²SCAN+rVV10 in VASP, within its structure type, after a rough relaxation in PBEsol. Its band edges against the vacuum are from HSE06 in VASP, plus a shift by spin–orbit coupling. Its r²SCAN edges, which are given for comparison, are also VASP's, without the coupling. For SnSe₂, the spin–orbit shift is from r²SCAN in VASP. For Bi₂Te₂Se, the spin–orbit shift is the difference between HSE06's bands with and without the coupling, in our DFT code. That sheet's bands are then interpolated onto a finer k-mesh, with the help of r²SCAN's bands with the coupling, also from our DFT code. A slightly strained common cell gives the spacing, the binding and the dipole that joining makes, which is added to the offsets. The stack is relaxed in r²SCAN+rVV10 in VASP, with no dipole correction. Its binding and dipole are from single points in r²SCAN+rVV10 in our DFT code, with a dipole correction and without spin–orbit coupling. The common cell stands for a twisted or incommensurate stack, on which the spacing and binding depend. The sheets' mixing of states and screening of each other are left out, as are excitons, and an alloy is one ordered cell. The check against measurements used only VASP, with spin–orbit shifts from r²SCAN, so the steps in our DFT code are untested against measurement.", "check_against_measurements": {"summary": "No barrier for electrons was scored against a measurement in this family. Five between dichalcogenides of Mo, W or Pt were missed by 0.07 eV on average (Baranowski 2017, Li 2021, Catanzaro 2023, Zhao 2024, Zhang 2025). The one that was found for another sheet, from MoS₂ into BN, is converted from two measurements for holes that disagree (Xing 2020, Huberich 2026), and the calculation is 1.3 eV under their mean. The barrier for holes failed its check, mostly through doubtful measurements that it missed by up to 2.8 eV, as from WSe₂ into SnS₂ (Zribi 2019). It was 0.4 to 0.5 eV too small into BN from three dichalcogenides (Ulstrup 2019, Sushko 2020, Magorrian 2022), and 0.4 too large from MoSe₂ into PbI₂ (Xiao 2020). From WS₂ into GaS it is 0.97 eV, against 0.58 for stoichiometric GaS and 0.92 for a sulphur-poor film (Lu 2021). The least change below is a guess from those misses. No binding energy was checked.", "properties": {"barrier for electrons": {"bar": "unchecked", "least_change_taken_as_resolved": "0.6 eV"}}, "failed": {"barrier for holes": "an error in a change of 1.12 eV, against a bar of 0.35 and 1.07 for predicting no change, mostly through three doubtful measurements among nine"}}, "caution": "Some of these results are doubtful; see the notes after them.", "first": {"name": "SnSe2", "formula": "SnSe2", "structure_type": "octahedra, like CdI₂", "edges_against_the_facing_vacuum_eV": {"r2SCAN": {"valence": -6.34, "conduction": -5.214}, "HSE06": {"valence": -6.574, "conduction": -5.08}, "HSE06_with_spin_orbit_shift": {"valence": -6.52, "conduction": -5.068}}, "edges_in_this_cell's_zone": ["Γ", "M"], "gap_eV": 1.452, "least_direct_gap_eV": 1.83, "vacuum_rise_from_far_to_facing_side_eV": -0.0, "before_relaxing": {"symbols": ["Se", "Sn", "Se"], "cell": [[3.7037, 0.0, 0.0], [-1.85185, 3.207498, 0.0], [0.0, 0.0, 16.922763]], "positions": [[-0.0, 2.138332, 7.0], [0.0, 0.0, 8.461381], [1.85185, 1.069166, 9.922763]]}, "relaxed": {"symbols": ["Se", "Sn", "Se"], "cell": [[3.819432, 0.0, 0.0], [-1.909716, 3.307725, 0.0], [0.0, 0.0, 17.158352]], "positions": [[-0.0, 2.20515, 7.0], [-0.0, 0.0, 8.579176], [1.909716, 1.102575, 10.158352]]}}, "second": {"name": "Bi2Te2Se", "formula": "Bi2Te2Se", "structure_type": "five planes, like Bi₂Te₃", "edges_against_the_facing_vacuum_eV": {"r2SCAN": {"valence": -5.644, "conduction": -4.463}, "HSE06": {"valence": -5.813, "conduction": -4.451}, "HSE06_with_spin_orbit_shift": {"valence": -5.609, "conduction": -5.103}}, "edges_in_this_cell's_zone": ["0.14 Å⁻¹ from Γ", "Γ"], "gap_eV": 0.506, "least_direct_gap_eV": 0.747, "vacuum_rise_from_far_to_facing_side_eV": 0.0, "before_relaxing": {"symbols": ["Te", "Bi", "Se", "Bi", "Te"], "cell": [[4.5, 0.0, 0.0], [-2.25, 3.897114, 0.0], [0.0, 0.0, 19.19308]], "positions": [[0.0, 0.0, 7.0], [0.0, 2.598076, 8.5], [2.25, 1.299038, 9.59654], [0.0, 0.0, 10.69308], [0.0, 2.598076, 12.19308]]}, "relaxed": {"symbols": ["Te", "Bi", "Se", "Bi", "Te"], "cell": [[4.287766, 0.0, 0.0], [-2.143883, 3.713314, 0.0], [0.0, 0.0, 21.246226]], "positions": [[0.0, 0.0, 7.0], [0.0, 2.475543, 8.760946], [2.143883, 1.237771, 10.623113], [-0.0, 0.0, 12.48528], [0.0, 2.475543, 14.246226]]}}, "alignment": "type I, with both carriers lowest in Bi₂Te₂Se", "barriers_from_first_into_second_eV": {"electron": -0.12, "hole": -0.825}, "stack": {"principal_strains": [[-0.0138, -0.0138], [0.0144, 0.0144]], "spacing_A": 3.543, "rigid_binding_meV_per_A2": 13.31, "rise_of_second_sheet_by_the_dipole_eV": -0.085, "before_relaxing": {"symbols": ["Se", "Sn", "Se", "Se", "Sn", "Se", "Se", "Sn", "Se", "Se", "Sn", "Se", "Te", "Bi", "Se", "Bi", "Te", "Te", "Bi", "Se", "Bi", "Te", "Te", "Bi", "Se", "Bi", "Te"], "cell": [[7.533494, 0.0, 0.0], [-3.766747, 6.524197, 0.0], [0.0, 0.0, 27.833578]], "positions": [[-0.0, 2.174732, 7.0], [0.0, 0.0, 8.579176], [1.883373, 1.087366, 10.158352], [-1.883374, 5.436831, 7.0], [-1.883374, 3.262098, 8.579176], [-0.0, 4.349464, 10.158352], [3.766747, 2.174732, 7.0], [3.766747, 0.0, 8.579176], [5.65012, 1.087366, 10.158352], [1.883373, 5.436831, 7.0], [1.883373, 3.262098, 8.579176], [3.766747, 4.349464, 10.158352], [4.076747, 2.344732, 20.833578], [2.821164, 0.17, 19.072632], [1.565582, 2.344732, 17.210465], [4.076747, 2.344732, 15.348298], [2.821164, 0.17, 13.587352], [0.31, 4.519464, 20.833578], [-0.945583, 2.344732, 19.072632], [-2.201165, 4.519465, 17.210465], [0.31, 4.519464, 15.348298], [-0.945583, 2.344732, 13.587352], [0.31, 0.17, 20.833578], [2.821164, 4.519464, 19.072632], [5.332329, 0.17, 17.210465], [0.31, 0.17, 15.348298], [2.821164, 4.519464, 13.587352]]}, "relaxed": {"symbols": ["Se", "Sn", "Se", "Se", "Sn", "Se", "Se", "Sn", "Se", "Se", "Sn", "Se", "Te", "Bi", "Se", "Bi", "Te", "Te", "Bi", "Se", "Bi", "Te", "Te", "Bi", "Se", "Bi", "Te"], "cell": [[7.533494, 0.0, 0.0], [-3.766747, 6.524197, 0.0], [0.0, 0.0, 27.904464]], "positions": [[-0.011504, 2.17938, 7.0], [-0.000488, 0.001494, 8.592459], [1.864931, 1.105128, 10.198106], [-1.873568, 5.445248, 7.002478], [5.654233, 3.259496, 8.599153], [0.004387, 4.351562, 10.210279], [3.765347, 2.171118, 7.004573], [3.764985, -0.00059, 8.604613], [5.641908, 1.06962, 10.203149], [1.88662, 5.430015, 7.002344], [1.882569, 3.264653, 8.59794], [3.792028, 4.346586, 10.189267], [4.076455, 2.344058, 20.900529], [2.820155, 0.168925, 19.169985], [1.571207, 2.334634, 17.324916], [4.079183, 2.342573, 15.479002], [2.834273, 0.15359, 13.740824], [0.309555, 4.519738, 20.904464], [-0.94565, 2.345471, 19.170647], [-2.215644, 4.518209, 17.327696], [0.307698, 4.518631, 15.483666], [-0.935558, 2.35766, 13.734719], [0.310068, 0.169305, 20.901539], [2.822674, 4.518637, 19.17001], [5.33812, 0.180132, 17.323218], [0.31024, 0.173544, 15.473654], [2.796731, 4.523146, 13.753032]]}}, "notes_on_the_results": {"warnings": ["One barrier is too near zero for this method to settle the type of alignment."]}, "run_times": ["HSE06 bands of a free sheet in our DFT code, on 12×12 k-points (5 atoms): 20 s on 16 vCPUs (Intel Xeon).", "HSE06 bands of a free sheet with spin–orbit coupling in our DFT code, on 12×12 k-points (5 atoms): 940 s on 16 vCPUs (Intel Xeon).", "r²SCAN bands of a free sheet with spin–orbit coupling in our DFT code, on 24×24 k-points (5 atoms): 44 s on 16 vCPUs (AMD EPYC).", "single point in r²SCAN+rVV10, in our DFT code, 3 runs (12 to 27 atoms): 11 to 31 s each on 8 vCPUs (AMD EPYC, Intel Xeon)."]}